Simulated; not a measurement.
{"material": "amorphous Si₅₆N₄₄ at 2.440 g/cm³", "family": "covalent amorphous films", "design": {"base": "Si", "second": "N", "second_percent": 44, "third": null, "third_percent": 0, "fourth": null, "fourth_percent": 0, "packing": 87}, "nominal_atomic_percent": {"N": 44.0, "Si": 56.0}, "method": "One cell of this glass, which learned potentials quenched from the melt and DFT then relaxed. One cell's values scatter about the glass's. Springs hindered gas molecules from forming while it was hot, and where there is Si they also hinder any O from bonding to C or H. The density is an input. So fast a quench leaves far more dangling bonds than a real film has, and the composition may really crystallise or unmix. VASP then calculated the cells in r²SCAN+rVV10 at one k-point, without spin. A cell counts as relaxed if no force is over 0.15 eV/Å. A learned potential proposes how the ions follow a strain or a field, and directions in which it slides are pinned. That can leave one cell's modulus a fifth too high. The moduli are Voigt's averages, an upper bound. Neighbours are counted within 0.4 Å of the sum of their covalent radii but not across four-membered rings, and their means are over the atoms other than hydrogen. The mean bond length averages each kind of bond's median, and leaves out bonds to hydrogen. The formation energy is from the elements' crystals and molecules, whose runs had their own cutoff and k-meshes, with no correction. The electrons' responses are plain r²SCAN's. The spectrum is of independent electrons on a finer mesh, with the empty bands raised by HSE06's shift. The index is at 633 nm, from ε∞ in a finite field, with that spectrum's dispersion. A defect's absorption can pull a cell's index below √ε∞.", "check_against_measurements": {"summary": "Against measurements on deposited films, at their measured densities, this method's mean error, and its root-mean-square error in a change, were: Young's modulus 15% high and 31% (9 cases, and 4 with no value); index 31% high and 76% (10 cases, and 7 with no value); dielectric constant κ 4% low and 23% (13 cases, and 1 with no value). Over amorphous materials of all sorts, they were 1% high and 2% for 50 bond lengths, and 1% high and 13% for 53 coordination numbers. The index did no better than predicting no change. No formation energy or thermal conductivity was compared.", "properties": {"Young's modulus": {"bar": "missed, with an error in a change of 31%, against a bar of 22% and 143% for predicting no change", "least_change_taken_as_resolved": "37%"}, "dielectric constant κ": {"bar": "missed, with an error in a change of 23%, against a bar of 15% and 40% for predicting no change", "least_change_taken_as_resolved": "27%"}, "mean bond length": {"bar": "missed, with an error in a change of 2.7% among films, against a bar of 2% and 22% for predicting no change", "least_change_taken_as_resolved": "4%"}, "mean coordination number": {"bar": "missed, with an error in a change of 13% (15% among films), against a bar of 10% and 69% for predicting no change", "least_change_taken_as_resolved": "17%"}}, "failed": {"refractive index": "an error in a change of 76%, against a bar of 3.5% and 18% for predicting no change"}}, "atoms_in_the_cell": {"N": 44, "Si": 56}, "density_g_per_cm3": 2.44, "youngs_modulus_gpa": 169.305, "mean_coordination": 3.52, "mean_bond_length_angstrom": 1.927, "formation_energy_ev_per_atom": -0.705, "pressure_gpa": -8.308, "bulk_modulus_gpa": 89.527, "shear_modulus_gpa": 71.448, "failures": [], "structure_from_the_learned_potential": {"cubic_cell_side_angstrom": 11.421, "positions_angstrom": {"N": [[11.23, 3.11, 0.129], [9.352, 4.75, 7.332], [9.023, 9.572, 3.887], [2.544, 3.327, 4.003], [9.511, 7.638, 11.302], [1.224, 5.903, 4.002], [0.114, 1.254, 6.007], [10.712, 7.771, 5.455], [4.787, 9.986, 5.25], [0.096, 3.416, 2.849], [2.526, 2.692, 6.732], [9.089, 9.117, 6.886], [3.966, 5.492, 3.098], [9.055, 3.124, 9.813], [0.215, 3.985, 5.695], [2.851, 8.322, 3.8], [7.894, 7.293, 5.173], [6.356, 8.593, 7.168], [8.671, 2.952, 2.598], [4.608, 4.323, 5.581], [3.001, 11.089, 3.332], [10.491, 5.401, 9.807], [2.56, 11.23, 6.081], [11.337, 2.843, 8.251], [4.521, 1.512, 4.945], [8.347, 7.027, 8.69], [10.801, 8.233, 8.91], [6.921, 4.895, 4.001], [1.364, 0.978, 1.292], [0.414, 10.027, 7.153], [2.281, 3.916, 1.3], [1.129, 8.105, 11.106], [9.898, 5.181, 1.228], [9.066, 2.82, 5.258], [6.512, 5.748, 7.036], [10.186, 0.222, 2.254], [10.943, 7.469, 2.398], [2.135, 6.912, 1.564], [8.248, 7.157, 2.459], [9.748, 5.336, 4.116], [5.193, 7.112, 4.913], [0.436, 10.42, 4.361], [1.102, 9.707, 1.912], [10.771, 10.162, 11.363]], "Si": [[10.143, 4.03, 8.736], [3.746, 11.377, 4.856], [11.044, 4.837, 11.366], [8.141, 8.973, 2.417], [5.846, 9.619, 2.266], [4.589, 8.643, 4.161], [3.296, 11.106, 7.735], [0.78, 2.699, 6.728], [1.03, 4.14, 4.148], [3.546, 2.933, 5.346], [2.614, 6.657, 3.225], [6.052, 2.379, 7.944], [0.874, 11.106, 5.874], [4.349, 10.027, 0.413], [7.862, 8.643, 8.097], [5.631, 2.325, 10.809], [0.259, 9.215, 10.128], [7.83, 10.372, 9.709], [1.096, 10.752, 8.644], [5.427, 10.08, 6.877], [5.184, 5.433, 4.345], [3.474, 3.833, 2.571], [9.111, 8.5, 5.266], [6.428, 7.233, 6.113], [5.46, 4.384, 7.083], [2.87, 7.605, 11.245], [3.084, 0.373, 1.686], [10.907, 1.195, 8.962], [0.815, 8.094, 1.387], [9.8, 1.178, 5.59], [9.915, 4.244, 5.737], [8.989, 0.264, 7.797], [9.964, 4.112, 2.597], [6.283, 1.397, 4.642], [3.49, 2.012, 8.085], [10.183, 10.914, 3.855], [9.593, 6.853, 1.429], [8.085, 6.18, 3.882], [1.831, 9.818, 3.448], [10.763, 8.709, 7.193], [5.656, 11.323, 10.2], [0.938, 2.725, 1.401], [7.687, 3.179, 4.089], [9.798, 7.015, 9.677], [7.37, 3.509, 9.577], [6.879, 0.545, 6.789], [8.844, 1.368, 1.731], [7.864, 5.47, 8.087], [0.134, 11.052, 1.285], [11.134, 6.78, 4.068], [9.914, 2.065, 10.93], [6.571, 0.515, 2.477], [1.912, 5.403, 0.403], [4.262, 3.741, 9.362], [9.164, 9.409, 0.171], [4.842, 2.049, 1.66]]}}, "structure_relaxed_by_dft": {"cubic_cell_side_angstrom": 11.421, "positions_angstrom": {"N": [[11.201, 3.024, 0.124], [9.297, 4.721, 7.309], [9.032, 9.605, 3.871], [2.545, 3.354, 3.994], [9.518, 7.611, 11.294], [1.205, 5.933, 4.044], [0.153, 1.264, 5.972], [10.656, 7.824, 5.545], [4.818, 10.029, 5.24], [0.134, 3.42, 2.844], [2.533, 2.699, 6.736], [9.092, 9.377, 6.944], [3.96, 5.513, 3.111], [8.997, 3.053, 9.756], [0.207, 3.981, 5.697], [2.854, 8.361, 3.911], [7.909, 7.349, 5.223], [6.349, 8.633, 7.195], [8.696, 2.996, 2.569], [4.574, 4.37, 5.608], [3.004, 11.112, 3.343], [10.459, 5.353, 9.767], [2.584, 11.232, 6.087], [11.285, 2.789, 8.226], [4.528, 1.552, 4.944], [8.377, 7.057, 8.646], [10.828, 8.209, 8.896], [6.948, 4.908, 4.055], [1.374, 0.952, 1.298], [0.443, 10.046, 7.166], [2.321, 3.81, 1.228], [1.092, 8.017, 11.155], [10.09, 5.208, 1.187], [9.08, 2.81, 5.228], [6.463, 5.776, 7.07], [10.185, 0.23, 2.194], [10.933, 7.498, 2.465], [2.176, 7.093, 1.688], [8.285, 7.137, 2.475], [9.764, 5.366, 4.136], [5.212, 7.139, 4.921], [0.428, 10.433, 4.37], [1.083, 9.735, 1.939], [10.794, 10.107, 11.358]], "Si": [[10.092, 3.98, 8.703], [3.758, 11.407, 4.857], [11.183, 4.764, 11.264], [8.15, 8.952, 2.412], [5.85, 9.627, 2.279], [4.592, 8.671, 4.178], [3.331, 11.126, 7.764], [0.789, 2.691, 6.723], [1.035, 4.163, 4.158], [3.542, 2.967, 5.345], [2.609, 6.697, 3.262], [5.958, 2.36, 7.918], [0.902, 11.123, 5.877], [4.398, 10.067, 0.386], [7.793, 8.696, 8.219], [5.536, 2.408, 10.799], [0.309, 9.158, 10.147], [7.794, 10.393, 9.83], [1.147, 10.745, 8.669], [5.407, 10.128, 6.893], [5.178, 5.453, 4.372], [3.461, 3.862, 2.56], [9.079, 8.611, 5.297], [6.422, 7.26, 6.145], [5.335, 4.431, 7.178], [2.732, 7.325, 0.043], [3.085, 0.369, 1.694], [10.875, 1.1, 8.89], [0.817, 8.108, 1.457], [9.838, 1.159, 5.54], [9.915, 4.233, 5.728], [9.016, 11.4, 7.517], [10.024, 4.126, 2.547], [6.287, 1.414, 4.648], [3.542, 2.026, 8.094], [10.207, 10.961, 3.813], [9.648, 6.849, 1.432], [8.102, 6.208, 3.923], [1.836, 9.833, 3.475], [10.788, 8.737, 7.2], [5.583, 11.357, 10.116], [0.944, 2.687, 1.397], [7.705, 3.19, 4.074], [9.813, 6.993, 9.664], [7.309, 3.504, 9.59], [6.859, 0.559, 6.799], [8.831, 1.38, 1.707], [7.839, 5.485, 8.083], [0.143, 11.038, 1.256], [11.114, 6.804, 4.117], [9.873, 2.005, 10.877], [6.56, 0.545, 2.466], [2.265, 4.846, 11.17], [3.899, 3.781, 9.551], [9.157, 9.377, 0.147], [4.838, 2.078, 1.662]]}}, "run_times": ["melt and quenches on learned NEPs in LAMMPS, and an anneal on PET-MAD-S 1.6, 6 runs (100 atoms): 4,408 to 4,628 s each on 4 vCPUs (AMD EPYC).", "r²SCAN+rVV10 relaxation in VASP, 6 runs (100 atoms): 258 to 697 s each on 16 vCPUs (AMD EPYC, Intel Xeon).", "r²SCAN response to a field in VASP, 4 runs (100 atoms): 2,142 to 2,507 s each on 16 vCPUs (AMD EPYC).", "r²SCAN response to a field in VASP (again, by damped steps, as the Born charges had missed their sum rule), 4 runs (100 atoms): 2,549 to 8,492 s each on 16 vCPUs (AMD EPYC).", "r²SCAN+rVV10 force constants in VASP, 4 runs (100 atoms): 505 to 871 s each on 16 vCPUs (AMD EPYC).", "r²SCAN+rVV10 elastic constants in VASP, 6 runs (100 atoms): 764 to 1,198 s each on 16 vCPUs (AMD EPYC, Intel Xeon).", "HSE06 levels in VASP, 4 runs (100 atoms): 105 to 160 s each on 16 vCPUs (AMD EPYC).", "r²SCAN optical spectrum in VASP, 4 runs (100 atoms): 436 to 715 s each on 16 vCPUs (AMD EPYC, Intel Xeon)."]}